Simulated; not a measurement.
{"stack_from_the_bottom_up": "MoSi2(110) | one sheet of h-BN | MoSi2(110)", "subject": "The electrical resistance and the adhesion of a thin crystalline layer between two conductors, as at the floor of a via in a chip's wiring.", "series": ["Conductors on both sides of one sheet of h-BN (what changes is the conductor, and with it the match of the lattices)", "Liners between two crystals of MoSi2(110) (what changes is the liner, which is one sheet, a film of about 1 nm, or a few such films)"], "method": {"structure": "Plane-wave PAW r²SCAN+rVV10 in our DFT code, at 0 K, with a smooth cutoff centred on 510 eV and no spin–orbit coupling. The slab has 36 atoms and 17 Å², with vacuum beyond it and a dipole correction. Its crystals share one plane lattice, at which each bulk was relaxed along the normal. Each lead's outer planes keep that bulk's spacing, and the upper ones move as one block. The rest was relaxed with 48 k-points in the plane and 0.2 eV of Gaussian smearing, without spin.", "search": "The learned potentials PET-MAD-XS and PET-MAD proposed forms, in 360 relaxations and short anneals. Those varied each crystal's translation and twin, and the number of each lead's atoms at its face (by whole formula units), which come from or go to its bulk. 2 of 2 independent searches ended within 0.01 J/m² of PET-MAD's lowest. r²SCAN+rVV10 relaxed 3 forms, and the lowest that kept both leads' crystals whole is given. The faces, their terminations and orientation, and the repeat were chosen, and not searched. The interfaces were kept sharp, so mixing and reaction weren't tried.", "resistance": "Landauer transmission at zero bias between two semi-infinite perfect crystals, from plane-wave PAW DFT in our DFT code, in r²SCAN, PBEsol and LAK (the meta-GGA of Lebeda, Aschebrock and Kümmel), all on one structure. The junction's potential comes from a slab of 66 atoms, with about 15 Å or more of each crystal, k-points that span 38 Å or more, a Gaussian smearing of 0.1 eV and no search for lower electronic states. Each crystal's potential comes from a bulk run of its own. The plane waves fade out smoothly around 510 eV in r²SCAN, 480 eV in PBEsol and 570 eV in LAK. The conductance per area, G, is averaged over the electrons' energies at 300 K, with the atoms at rest, and is summed over 1,555 inequivalent k-points in r²SCAN, which the program refined. With G₁ and G₂ the perfect crystals' ballistic conductances, the specific resistance is 1/G − (1/G₁ + 1/G₂)/2, a formula that takes the arriving electrons' directions to be randomised. 1 fΩ m² is 10⁻¹⁵ Ω m².", "adhesion": "The work of adhesion parts two materials. A bare lead is left with a perfect, pure face, for which any atoms come from or go to its bulk, and a film stays on its other side. The stack has the same layers from both ends, so only its upper side was parted. Each half keeps the stack's plane lattice, and was shaken and relaxed by r²SCAN+rVV10, with no search for reconstructions. The energies are single points with 96 k-points and 0.15 eV of smearing, extrapolated to none, each with a search for lower electronic states, which tries other magnetic orders in r²SCAN+rVV10 only. rev-vdW-DF2 and vdW-DF-cx use r²SCAN+rVV10's structures, scaled evenly to their own mean volume of the two leads."}, "checks_and_errors": {"resistance": "This method missed its lab check. On sharp joins of 27 pairs of elemental metals, the main method differed from the resistances measured in cold, mostly sputtered multilayers by a factor of 1.8 on average, with 16 too high, and several off by over threefold. A magnet counted by a quarter of the sum of its two spins' resistances. Without the 4 pairs that mix most in those samples the mean factor was 1.6. Where two pairs' measurements differ by over 75%, it ordered them rightly 83% of the time. Through a layer of h-BN it was many orders of magnitude under the one measurement, whose transferred sheet may not have been in clean contact. We found no usable measurement for a conducting liner, a residue or a compound's join. As a second code, SIESTA with TBtrans repeated 88 of our smaller junctions in PBEsol, on the same structures and by the same formula. Of those, 53 had a liner or residue, and 81 were drawn at random. It gave no result on 2 more. It hadn't finished 2 more. Our DFT code's whole resistance differed from SIESTA's by a median 1.9%, and by at most 17%.", "adhesion": "Works of adhesion missed our lab check, on 12 similar pairs, nearly all with Cu. Clean cells at 0 K differed from the measurements, most of which were made hot, by 99% of their size on average (10 too high).", "our_tests_of_these_stacks": "In 12 stacks, longer leads with refined k-points moved the resistance by under 4%, but by 9% through graphene. In eight, denser k-points moved the work by under 1%. Relaxing 4 Å more of each lead moved the work by up to 3%, and the resistance by up to 4% in six joins and by 5, 9 and 21% through three crystalline films. In 11 such stacks drawn at random, a search of twice the effort from another seed found a form over 0.01 J/m² lower once, by 0.08 J/m². The match matters more: Mo(001) | TiN(001) | Mo(001) had about three times the resistance and twice the adhesion with Mo[100] along TiN[110], atom for atom, as with their cube axes aligned, at 8:9 cells. ", "limits": "The film has no vacancies or grain boundaries, and its atoms are at rest, so it lacks a real film's own resistivity, and its resistance needn't rise with its thickness. A real liner is often amorphous, off its formula or oxidised. A small repeat has no widely spaced misfit dislocations, and fixes the crystals' orientation and strain."}, "layers_in_r²SCAN+rVV10": {"lower MoSi2": {"crystal": "C11b", "surface_cells": 1, "principal_strains_in_the_plane_percent": [-2.0, -2.1], "strain_along_the_normal_percent": 0.7}, "h-BN": {"crystal": "h-BN", "surface_cells": 3, "principal_strains_in_the_plane_percent": [2.2, 2.1], "height_from_its_lowest_atom_to_its_highest_A": 0.3, "mean_and_largest_distance_of_an_atom_from_its_crystal's_site_A": [0.06, 0.15], "least_angle_between_its_closest_rows_(zigzag_in_the_sheet)_and_those_of_the_crystal_below_deg": 0}, "upper MoSi2": {"crystal": "C11b", "surface_cells": 1, "principal_strains_in_the_plane_percent": [-2.0, -2.1], "strain_along_the_normal_percent": 0.7, "least_angle_between_its_closest_rows_(zigzag_in_the_sheet)_and_those_of_the_crystal_below_deg": 0}, "atoms_added_to_the_lower_and_the_upper_lead's_perfect_face": [0, 0]}, "resistance": {"by_method": {"r²SCAN": {"specific_resistance_fOhm_m2": 28.0, "conductance_per_fOhm_m2": 0.02723, "perfect_crystal's_ballistic_conductance_per_fOhm_m2": 0.115, "percent_of_channels_reflected": 76.3, "program's_estimate_of_the_k_sum's_error_in_the_conductance_percent": 1.0}, "PBEsol": {"specific_resistance_fOhm_m2": 17.6, "conductance_per_fOhm_m2": 0.03898, "perfect_crystal's_ballistic_conductance_per_fOhm_m2": 0.124, "percent_of_channels_reflected": 68.4, "program's_estimate_of_the_k_sum's_error_in_the_conductance_percent": 0.9}, "LAK": {"specific_resistance_fOhm_m2": 41.4, "conductance_per_fOhm_m2": 0.01964, "perfect_crystal's_ballistic_conductance_per_fOhm_m2": 0.106, "percent_of_channels_reflected": 81.4, "program's_estimate_of_the_k_sum's_error_in_the_conductance_percent": 1.0}}, "range_across_methods_as_percent_of_their_mean": 82.3, "what_it_adds_to_a_via_of_10_by_10_nm_in_r²SCAN_ohm": 280}, "adhesion": {"h-BN | upper MoSi2": {"work_of_adhesion_J_m2": {"r²SCAN+rVV10": 0.8, "rev-vdW-DF2": 0.79, "vdW-DF-cx": 0.94}, "work_functions_of_the_parted_faces_in_r²SCAN+rVV10_eV": {"lower half": 3.31, "upper half": 4.18}}}, "with_copper_for_comparison": {"Cu(111) | one sheet of h-BN | Cu(111)": {"specific_resistance_fOhm_m2": {"r²SCAN": 11.7, "PBEsol": 9.24, "LAK": 14.3}, "work_of_adhesion_J_m2": {"r²SCAN+rVV10": 0.59, "rev-vdW-DF2": 0.46, "vdW-DF-cx": 0.57}}}, "bonds_and_charges_in_r²SCAN+rVV10": {"lower MoSi2 | h-BN": {"spacing_of_the_two_first_layers_A": 2.74, "their_ranges_of_heights_A": [0.01, 0.3], "pairs_of_the_two_materials": {"Si-B": {"shortest_A": 3.07}, "Si-N": {"shortest_A": 2.74}, "Mo-B": {"shortest_A": 3.08}, "Mo-N": {"shortest_A": 2.58, "within_2.59_A": {"per_nm2": 5.9, "mean_A": 2.58}}}, "atoms_at_the_interface": {"lower MoSi2": {"Si": {"atoms": 2, "mean_bader_charge_e": -0.01}, "Mo": {"atoms": 1, "mean_bader_charge_e": 0.17}}, "h-BN": {"B": {"atoms": 3, "mean_bader_charge_e": 2.25}, "N": {"atoms": 3, "mean_bader_charge_e": -2.33}}}}, "h-BN | upper MoSi2": {"spacing_of_the_two_first_layers_A": 2.74, "their_ranges_of_heights_A": [0.3, 0.01], "pairs_of_the_two_materials": {"B-Si": {"shortest_A": 3.08}, "B-Mo": {"shortest_A": 3.08}, "N-Si": {"shortest_A": 2.74}, "N-Mo": {"shortest_A": 2.59, "within_2.59_A": {"per_nm2": 5.9, "mean_A": 2.59}}}, "atoms_at_the_interface": {"h-BN": {"B": {"atoms": 3, "mean_bader_charge_e": 2.25}, "N": {"atoms": 3, "mean_bader_charge_e": -2.33}}, "upper MoSi2": {"Mo": {"atoms": 1, "mean_bader_charge_e": 0.17}, "Si": {"atoms": 2, "mean_bader_charge_e": -0.01}}}}, "the leads' deeper relaxed planes": {"lower MoSi2": {"Si": {"atoms": 4, "mean_bader_charge_e": -0.05}, "Mo": {"atoms": 2, "mean_bader_charge_e": 0.09}}, "upper MoSi2": {"Mo": {"atoms": 2, "mean_bader_charge_e": 0.09}, "Si": {"atoms": 4, "mean_bader_charge_e": -0.05}}}, "net_bader_charge_e_per_nm2": {"lower MoSi2": 0.8, "h-BN": -1.5, "upper MoSi2": 0.8}}, "notes": ["In r²SCAN, PBEsol and LAK: a crystal has few channels. "], "structure": {"about": "The relaxed slab. Its first 6 atoms and its next 6 are perfect crystal, which the lower and the upper lead continue.", "cell_A": [[4.4216, 0.0, 0.0], [2.2066, 3.8316, 0.0], [0.0, 0.0, 38.0]], "atoms_A": [["Si", 2.218, 1.282, 8.775], ["Si", 4.41, 2.549, 8.775], ["Mo", 0.0, 0.0, 8.775], ["Si", 5.532, 3.198, 6.5], ["Si", 1.096, 0.634, 6.5], ["Mo", 3.314, 1.916, 6.5], ["Mo", 2.244, 1.297, 27.841], ["Si", 4.462, 2.579, 27.841], ["Si", 0.026, 0.015, 27.841], ["Mo", 5.558, 3.213, 30.116], ["Si", 1.148, 0.663, 30.116], ["Si", 3.34, 1.931, 30.116], ["Si", 5.544, 3.201, 15.562], ["Si", 1.094, 0.626, 15.57], ["Mo", 3.319, 1.913, 15.572], ["Si", 2.219, 1.282, 13.337], ["Si", 4.409, 2.547, 13.343], ["Mo", -0.002, -0.001, 13.32], ["Si", 5.528, 3.196, 11.048], ["Si", 1.099, 0.636, 11.046], ["Mo", 3.314, 1.916, 11.054], ["B", 4.069, 0.651, 18.283], ["B", 1.855, 1.927, 18.332], ["B", 4.063, 3.209, 18.308], ["N", 1.119, 0.652, 18.307], ["N", 3.328, 1.931, 18.156], ["N", 5.536, 3.208, 18.459], ["Mo", 5.558, 3.207, 21.044], ["Si", 1.155, 0.662, 21.046], ["Si", 3.331, 1.921, 21.054], ["Mo", 2.245, 1.297, 23.296], ["Si", 4.464, 2.579, 23.274], ["Si", 0.025, 0.013, 23.28], ["Mo", 5.558, 3.213, 25.563], ["Si", 1.144, 0.661, 25.57], ["Si", 3.343, 1.933, 25.568]]}, "run_times": ["r²SCAN+rVV10 relaxation of a bulk crystal, in our DFT code (3 atoms): 32 s on 16 vCPUs (Intel Xeon).", "r²SCAN+rVV10 relaxation of a bulk crystal, in our DFT code (4 atoms): 12 s on 8 vCPUs (AMD EPYC).", "r²SCAN+rVV10 relaxation of the bulk crystals on their common plane lattice, in our DFT code (3 atoms): 108 s on 16 vCPUs (Intel Xeon).", "search for the stack's forms with the learned potentials PET-MAD-XS and PET-MAD, 2 runs (36 atoms): 194 to 311 s each on 16 vCPUs (AMD EPYC).", "r²SCAN+rVV10 relaxation of the stack, in our DFT code, 3 runs (36 atoms): 246 to 689 s each on 16 vCPUs (AMD EPYC, Intel Xeon).", "r²SCAN+rVV10 single point, in our DFT code, 3 runs (15 to 36 atoms): 136 to 399 s each on 16 vCPUs (AMD EPYC, Intel Xeon).", "r²SCAN+rVV10 relaxation of one of the parted halves, in our DFT code, 2 runs (15 to 21 atoms): 27 to 38 s each on 16 vCPUs (AMD EPYC, Intel Xeon).", "rev-vdW-DF2 relaxation of a bulk crystal, in our DFT code (3 atoms): 32 s on 16 vCPUs (Intel Xeon).", "rev-vdW-DF2 single point, in our DFT code, 3 runs (15 to 36 atoms): 44 to 377 s each on 16 vCPUs (AMD EPYC, AMD EPYC 9R45, Intel Xeon).", "vdW-DF-cx relaxation of a bulk crystal, in our DFT code (3 atoms): 70 s on 16 vCPUs (Intel Xeon).", "vdW-DF-cx single point, in our DFT code, 3 runs (15 to 36 atoms): 126 to 225 s each on 16 vCPUs (Intel Xeon, Intel Xeon 6975P-C).", "r²SCAN transmission in our DFT code, 2 runs (66 atoms): 705 to 727 s each on 16 vCPUs (AMD EPYC, Intel Xeon).", "PBEsol transmission in our DFT code, 2 runs (66 atoms): 275 to 669 s each on 16 vCPUs (AMD EPYC).", "LAK transmission in our DFT code, 2 runs (66 atoms): 283 to 1,561 s each on 16 vCPUs (AMD EPYC)."]}